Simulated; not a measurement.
{"material": "amorphous Hf₀.₇Ta₀.₃O₁.₃₁N₀.₅₆ on monolayer MoS₂", "family": "amorphous insulators on monolayer channels", "design": {"channel": "MoS2", "host": "Hf", "guest": "Ta", "share": 0.3, "nitrogen": 0.3}, "what": "one periodic stack of amorphous Hf₀.₇Ta₀.₃O₁.₃₁N₀.₅₆ and monolayer MoS₂, with two interfaces", "formula": "Hf28Mo12Ta12H8N24O54S24", "method": "A stack is periodic, with one perfect trigonal prismatic sheet of 12 formula units between the two faces of a film of the insulator. The film was melted and quenched alone by the learned potential PET-MAD, with every mass set to 25 u, and four hydrogens on each face, which extra anions balance (two H₂O in an oxide). Restraints kept it within 21 Å, the anions apart, and each hydrogen on an anion near its face. That potential, with D3's dispersion, laid the sheet on the film and set the stack's height. Then r²SCAN+rVV10 relaxed its atoms for up to about eight steps at Γ, and r²SCAN at one other k-point lined up the sheet and the film's middle by the potentials at their atoms. The insulator's edges are medians over 6 cells of the glass alone, which PET-MAD quenched and r²SCAN relaxed. They are from PBE0 with 1/ε∞ of exact exchange, in one snapshot of PET-MAD's zero-point and 300 K vibrations. The sheet is cut from the 2H crystal, as r²SCAN+rVV10 relaxes that. Its edges are the free sheet's in HSE06, each moved as spin–orbit coupling moves r²SCAN's. The code is our DFT code, but for the crystal, the spin–orbit shifts and the glass's ε∞, which are VASP's.", "check_against_measurements": {"summary": "This method failed its check, against 20 barriers for holes by photoemission on MoS₂ and WS₂ of one or more layers. A change of insulator was 1.31 eV off (root mean square), where 0.5 was allowed and predicting no change gives 1.28. The values were 1.0 eV off, and the worst, one each of TiO₂ and ZnO, 2.5 eV. Three changes of channel on silica were 0.95 eV off, against 0.57. Six conduction edges by internal photoemission were from 0.4 eV too low to 1.4 eV too high. These figures are from before hydrogen was tethered to the anions in the melt. The channel's gap, which the barrier for electrons subtracts, is unchecked, as are the density, the permittivity and the bonds.", "properties": {}}, "caveats": ["The barriers rest on the dipoles of the film's faces, which the potential and the assumed amount of hydrogen set, and the standard errors leave that out. The potential feels no long-range field, and nothing keeps a film unpolarised. So a stack's barriers are for the film's middle, between faces whose own can differ by 2 eV. An insulator that is grown on a sheet may meet it quite differently, and its screening of the sheet's gap isn't included.", "A stack has a gap if r²SCAN gives it over 0.3 eV at its one k-point. The others are averaged in, and the mean is unsound if they are the majority.", "By our own rule, a cell is partly crystallised if its cations' strongest Bragg peak is over half a perfect crystal's. Glassy ones have 0.15 to 0.4 of it, and some lie between.", "The hybrid's gaps of these glasses can miss those of real films by about 2 eV either way. Silica's is 9.9 eV against a measured 8.9 (Afanas'ev and Stesmans, 2000).", "The quick quench leaves defects in some films, such as molecules of water, or silicon with under four anions."], "against_photoemission": "This very pair wasn't compared. In the check's HfO₂ on multilayer MoS₂, the barrier for holes is 0.19 eV above the median of 2 series of measurements (whose values span 0.2 eV). Nitrogen moves the valence edge, and this design may miss by another amount.", "this_stack": {"electron_barrier_ev": 0.929, "hole_barrier_ev": 0.963, "r2scan_gap_at_one_k_point_ev": 2.111}, "mean_of_all_stacks": {"electron_barrier_ev": 1.289, "hole_barrier_ev": 0.604, "percent_with_a_gap": 100.0}, "partly_crystallised": false, "strongest_bragg_peak_of_the_cations": 0.354, "closest_pair_across_without_hydrogen": {"atoms": "S–O", "angstrom": 2.83}, "hydrogens_on_no_anion": 0, "oxygens_with_two_or_more_hydrogens": 0, "quench_ps": 13.8, "structure_from_learned_potential": {"lattice_angstrom": [[11.0, 0.0, 0.0], [-5.5, 9.526, 0.0], [0.0, 0.0, 25.358]], "sites_fractional": [["Mo", 0.1586, 0.645, 0.0584], ["S", 0.8257, 0.3109, 0.9977], ["S", 0.825, 0.3111, 0.1203], ["Mo", 0.3246, 0.9775, 0.0589], ["S", 0.9919, 0.6451, 0.9974], ["S", 0.9923, 0.6448, 0.12], ["Mo", 0.1593, 0.1436, 0.0593], ["S", 0.8272, 0.8126, 0.9971], ["S", 0.8238, 0.8099, 0.1197], ["Mo", 0.3239, 0.4757, 0.0576], ["S", 0.9932, 0.1449, 0.9985], ["S", 0.9916, 0.1446, 0.1202], ["Mo", 0.4915, 0.8111, 0.058], ["S", 0.1573, 0.4776, 0.997], ["S", 0.1598, 0.4793, 0.1196], ["Mo", 0.4917, 0.3105, 0.0587], ["S", 0.1586, 0.9777, 0.9979], ["S", 0.1583, 0.9771, 0.1205], ["Mo", 0.6597, 0.6437, 0.0573], ["S", 0.3244, 0.3085, 0.9973], ["S", 0.3257, 0.3122, 0.1201], ["Mo", 0.8247, 0.9773, 0.0589], ["S", 0.4915, 0.6438, 0.9963], ["S", 0.4917, 0.6415, 0.1173], ["Mo", 0.6585, 0.1443, 0.0589], ["S", 0.3247, 0.812, 0.997], ["S", 0.326, 0.8114, 0.1192], ["Mo", 0.8258, 0.4776, 0.0588], ["S", 0.4914, 0.1436, 0.9977], ["S", 0.4917, 0.1443, 0.1204], ["Mo", 0.9922, 0.8113, 0.059], ["S", 0.659, 0.4761, 0.9969], ["S", 0.6589, 0.4789, 0.1195], ["Mo", 0.9921, 0.3118, 0.0591], ["S", 0.6582, 0.9781, 0.9975], ["S", 0.6578, 0.9772, 0.1199], ["N", 0.0182, 0.5635, 0.4267], ["O", 0.5212, 0.6684, 0.8098], ["O", 0.6908, 0.2315, 0.8719], ["Hf", 0.9126, 0.379, 0.7037], ["Ta", 0.7417, 0.7024, 0.6609], ["Hf", 0.3419, 0.8551, 0.5542], ["Hf", 0.9656, 0.9873, 0.3789], ["O", 0.7032, 0.5138, 0.4548], ["O", 0.0782, 0.9271, 0.3315], ["Hf", 0.8513, 0.4537, 0.4756], ["O", 0.1776, 0.4, 0.6239], ["O", 0.4933, 0.7357, 0.3175], ["O", 0.4742, 0.1051, 0.7289], ["Ta", 0.2108, 0.3273, 0.3023], ["O", 0.6535, 0.0013, 0.6935], ["Ta", 0.2574, 0.0875, 0.5893], ["O", 0.0142, 0.4909, 0.6322], ["N", 0.2876, 0.4479, 0.7236], ["N", 0.2628, 0.4941, 0.2516], ["O", 0.7607, 0.8437, 0.3817], ["Hf", 0.3415, 0.0249, 0.4542], ["N", 0.9923, 0.6096, 0.3154], ["Ta", 0.0529, 0.7316, 0.7166], ["Hf", 0.2823, 0.1056, 0.7192], ["O", 0.4333, 0.5928, 0.6317], ["O", 0.3448, 0.6769, 0.533], ["O", 0.5371, 0.9128, 0.5954], ["Hf", 0.7437, 0.7255, 0.4496], ["O", 0.8172, 0.0718, 0.8914], ["N", 0.4879, 0.0273, 0.5041], ["Hf", 0.239, 0.5806, 0.6719], ["O", 0.6081, 0.0016, 0.3928], ["N", 0.654, 0.4038, 0.3386], ["Hf", 0.2792, 0.0936, 0.3435], ["N", 0.7719, 0.2608, 0.4359], ["N", 0.4238, 0.0677, 0.613], ["Ta", 0.1225, 0.5621, 0.2747], ["O", 0.3169, 0.3924, 0.821], ["O", 0.1631, 0.1265, 0.7711], ["Ta", 0.7953, 0.1658, 0.8339], ["Hf", 0.632, 0.194, 0.3686], ["Hf", 0.8799, 0.9909, 0.5568], ["O", 0.8156, 0.8905, 0.7228], ["O", 0.1749, 0.1045, 0.4118], ["Hf", 0.8198, 0.4855, 0.6048], ["Hf", 0.1912, 0.586, 0.4661], ["Ta", 0.8437, 0.0518, 0.6848], ["O", 0.1545, 0.3906, 0.4417], ["O", 0.8001, 0.2727, 0.6185], ["O", 0.5798, 0.4182, 0.7959], ["O", 0.0411, 0.9721, 0.5765], ["O", 0.9669, 0.443, 0.2363], ["Hf", 0.185, 0.2354, 0.4704], ["O", 0.2928, 0.7574, 0.6335], ["Hf", 0.0333, 0.8218, 0.5198], ["Ta", 0.5329, 0.4166, 0.5288], ["O", 0.3408, 0.6999, 0.4176], ["Hf", 0.6155, 0.3067, 0.744], ["N", 0.4035, 0.3474, 0.4725], ["N", 0.9603, 0.8074, 0.4314], ["O", 0.5511, 0.6088, 0.41], ["O", 0.0016, 0.4356, 0.5216], ["O", 0.0607, 0.2033, 0.5339], ["Hf", 0.5155, 0.3544, 0.2733], ["Hf", 0.5288, 0.7219, 0.5734], ["O", 0.7504, 0.4154, 0.6875], ["O", 0.2297, 0.8997, 0.7055], ["O", 0.4686, 0.1164, 0.3031], ["N", 0.9163, 0.1086, 0.4354], ["Hf", 0.3376, 0.3688, 0.6467], ["N", 0.7366, 0.836, 0.6149], ["N", 0.9186, 0.7038, 0.664], ["O", 0.9301, 0.1223, 0.6204], ["Hf", 0.533, 0.7805, 0.3918], ["O", 0.2668, 0.9141, 0.3851], ["O", 0.5565, 0.5384, 0.2465], ["Ta", 0.4524, 0.4799, 0.7698], ["Hf", 0.6123, 0.1436, 0.5658], ["O", 0.6818, 0.9923, 0.7989], ["N", 0.3654, 0.3524, 0.344], ["O", 0.4989, 0.7778, 0.208], ["Hf", 0.9777, 0.3024, 0.384], ["Hf", 0.4417, 0.9376, 0.6707], ["N", 0.6751, 0.3521, 0.5444], ["O", 0.1333, 0.4552, 0.3375], ["N", 0.457, 0.186, 0.4025], ["O", 0.6064, 0.6428, 0.7213], ["O", 0.7771, 0.1108, 0.5341], ["N", 0.0408, 0.1817, 0.336], ["O", 0.9155, 0.6184, 0.542], ["O", 0.8445, 0.8219, 0.5168], ["Hf", 0.9962, 0.3188, 0.5814], ["Ta", 0.4598, 0.641, 0.2533], ["Ta", 0.8197, 0.4298, 0.292], ["N", 0.2093, 0.1469, 0.6545], ["Hf", 0.1352, 0.2896, 0.7753], ["Hf", 0.6037, 0.8257, 0.7511], ["O", 0.1818, 0.8744, 0.5795], ["O", 0.4418, 0.3287, 0.7116], ["O", 0.419, 0.7692, 0.7198], ["Hf", 0.5196, 0.4082, 0.4], ["N", 0.9602, 0.2207, 0.7204], ["O", 0.206, 0.8023, 0.487], ["N", 0.2814, 0.2047, 0.2637], ["N", 0.2352, 0.7572, 0.2471], ["O", 0.6468, 0.8593, 0.4715], ["O", 0.6642, 0.5401, 0.6185], ["O", 0.582, 0.6105, 0.5261], ["O", 0.2257, 0.0675, 0.5074], ["O", 0.6782, 0.3622, 0.237], ["O", 0.7777, 0.2882, 0.7707], ["O", 0.9866, 0.7715, 0.7793], ["Ta", 0.736, 0.0683, 0.4571], ["O", 0.9913, 0.2796, 0.8263], ["N", 0.387, 0.3004, 0.5787], ["Hf", 0.0661, 0.7473, 0.381], ["N", 0.0787, 0.5728, 0.727], ["N", 0.824, 0.2821, 0.3279], ["H", 0.4632, 0.0578, 0.2738], ["H", 0.1923, 0.82, 0.2459], ["H", 0.2365, 0.1456, 0.2308], ["H", 0.3193, 0.7921, 0.2226], ["H", 0.4797, 0.6654, 0.8436], ["H", 0.6786, 0.3109, 0.8648], ["H", 0.9451, 0.8309, 0.7802], ["H", 0.8814, 0.0946, 0.9208]]}, "structure_after_r2scan": {"lattice_angstrom": [[11.0, 0.0, 0.0], [-5.5, 9.526, 0.0], [0.0, 0.0, 25.358]], "sites_fractional": [["Mo", 0.1487, 0.6092, 0.0562], ["S", 0.8157, 0.2765, 0.995], ["S", 0.8153, 0.2757, 0.1183], ["Mo", 0.3155, 0.9421, 0.0563], ["S", 0.9818, 0.6092, 0.9948], ["S", 0.9823, 0.6095, 0.1182], ["Mo", 0.1499, 0.1091, 0.0567], ["S", 0.8162, 0.7764, 0.9943], ["S", 0.814, 0.7748, 0.1176], ["Mo", 0.3149, 0.4414, 0.0555], ["S", 0.9837, 0.1098, 0.9956], ["S", 0.982, 0.109, 0.118], ["Mo", 0.4823, 0.7753, 0.056], ["S", 0.1479, 0.4423, 0.9945], ["S", 0.1495, 0.4429, 0.1178], ["Mo", 0.4824, 0.2757, 0.0562], ["S", 0.1491, 0.9424, 0.995], ["S", 0.1491, 0.942, 0.1183], ["Mo", 0.6489, 0.6084, 0.0553], ["S", 0.3155, 0.2746, 0.9945], ["S", 0.3164, 0.2766, 0.118], ["Mo", 0.8149, 0.9422, 0.0561], ["S", 0.4816, 0.6085, 0.9938], ["S", 0.4819, 0.6067, 0.1164], ["Mo", 0.6493, 0.109, 0.0562], ["S", 0.3154, 0.7757, 0.9945], ["S", 0.3161, 0.7754, 0.1173], ["Mo", 0.8155, 0.4425, 0.0566], ["S", 0.4823, 0.1087, 0.9948], ["S", 0.4825, 0.1091, 0.1181], ["Mo", 0.9821, 0.7759, 0.0564], ["S", 0.6493, 0.4413, 0.9943], ["S", 0.6486, 0.4432, 0.1175], ["Mo", 0.9821, 0.2765, 0.0566], ["S", 0.6479, 0.9417, 0.9947], ["S", 0.649, 0.9423, 0.1175], ["N", 0.0233, 0.5729, 0.4278], ["O", 0.5212, 0.6794, 0.8095], ["O", 0.6605, 0.2224, 0.8615], ["Hf", 0.9106, 0.3856, 0.702], ["Ta", 0.745, 0.7146, 0.66], ["Hf", 0.3436, 0.8666, 0.5562], ["Hf", 0.969, 0.9976, 0.3825], ["O", 0.7074, 0.5234, 0.4564], ["O", 0.0779, 0.9361, 0.3334], ["Hf", 0.8576, 0.4653, 0.4769], ["O", 0.1858, 0.4141, 0.6224], ["O", 0.4994, 0.7472, 0.3158], ["O", 0.4779, 0.1165, 0.7305], ["Ta", 0.2127, 0.3384, 0.305], ["O", 0.6576, 0.0111, 0.6943], ["Ta", 0.2605, 0.101, 0.59], ["O", 0.0201, 0.5043, 0.6312], ["N", 0.2918, 0.458, 0.722], ["N", 0.2625, 0.5025, 0.2535], ["O", 0.76, 0.8609, 0.3888], ["Hf", 0.3451, 0.0378, 0.4548], ["N", 0.9923, 0.6156, 0.317], ["Ta", 0.055, 0.7389, 0.7149], ["Hf", 0.287, 0.118, 0.7186], ["O", 0.4421, 0.6088, 0.6282], ["O", 0.3477, 0.6892, 0.5339], ["O", 0.54, 0.926, 0.5964], ["Hf", 0.7443, 0.7336, 0.4535], ["O", 0.8154, 0.0983, 0.8961], ["N", 0.4901, 0.0428, 0.5071], ["Hf", 0.2411, 0.5912, 0.6705], ["O", 0.6098, 0.0086, 0.3968], ["N", 0.6573, 0.4141, 0.3392], ["Hf", 0.2798, 0.1017, 0.3441], ["N", 0.7776, 0.27, 0.4367], ["N", 0.4246, 0.0775, 0.6161], ["Ta", 0.1216, 0.5717, 0.2759], ["O", 0.3155, 0.4005, 0.82], ["O", 0.1638, 0.1357, 0.7693], ["Ta", 0.7927, 0.1743, 0.8327], ["Hf", 0.6359, 0.202, 0.3709], ["Hf", 0.8855, 0.0058, 0.5534], ["O", 0.8213, 0.8969, 0.7203], ["O", 0.1793, 0.1148, 0.4131], ["Hf", 0.826, 0.5018, 0.6059], ["Hf", 0.198, 0.5978, 0.4678], ["Ta", 0.8466, 0.0589, 0.6829], ["O", 0.1626, 0.4036, 0.4427], ["O", 0.806, 0.2861, 0.6229], ["O", 0.5859, 0.436, 0.7966], ["O", 0.0455, 0.9878, 0.5763], ["O", 0.9682, 0.4542, 0.2368], ["Hf", 0.1918, 0.2476, 0.4714], ["O", 0.2942, 0.7706, 0.6348], ["Hf", 0.0391, 0.8345, 0.5212], ["Ta", 0.5401, 0.4276, 0.5298], ["O", 0.3466, 0.7103, 0.4185], ["Hf", 0.6194, 0.3173, 0.7475], ["N", 0.4101, 0.3562, 0.4735], ["N", 0.9621, 0.8169, 0.4329], ["O", 0.5553, 0.6208, 0.4111], ["O", 0.0076, 0.4458, 0.5216], ["O", 0.0701, 0.2194, 0.5349], ["Hf", 0.5155, 0.359, 0.274], ["Hf", 0.5402, 0.7422, 0.5697], ["O", 0.7492, 0.4267, 0.6898], ["O", 0.2299, 0.9107, 0.7073], ["O", 0.4701, 0.1255, 0.3045], ["N", 0.9232, 0.1177, 0.4411], ["Hf", 0.3481, 0.3868, 0.6466], ["N", 0.7436, 0.8507, 0.6143], ["N", 0.9209, 0.7122, 0.6612], ["O", 0.9295, 0.1303, 0.6181], ["Hf", 0.5358, 0.7889, 0.3896], ["O", 0.268, 0.923, 0.3863], ["O", 0.5529, 0.5401, 0.2451], ["Ta", 0.4547, 0.4906, 0.7704], ["Hf", 0.6148, 0.1554, 0.5687], ["O", 0.6942, 0.999, 0.7993], ["N", 0.3686, 0.3593, 0.3448], ["O", 0.4932, 0.7738, 0.2038], ["Hf", 0.9814, 0.315, 0.3862], ["Hf", 0.4455, 0.9497, 0.6731], ["N", 0.6828, 0.3644, 0.546], ["O", 0.1364, 0.4651, 0.3389], ["N", 0.4606, 0.1962, 0.403], ["O", 0.6063, 0.6531, 0.7207], ["O", 0.7849, 0.1334, 0.5362], ["N", 0.0438, 0.1936, 0.3405], ["O", 0.9232, 0.6293, 0.5428], ["O", 0.8503, 0.8274, 0.5197], ["Hf", 0.001, 0.3301, 0.5821], ["Ta", 0.4599, 0.6454, 0.252], ["Ta", 0.8195, 0.435, 0.2929], ["N", 0.2139, 0.1626, 0.6545], ["Hf", 0.1363, 0.298, 0.7735], ["Hf", 0.6078, 0.8338, 0.7501], ["O", 0.1843, 0.8871, 0.5813], ["O", 0.4456, 0.3396, 0.7133], ["O", 0.4226, 0.7805, 0.7206], ["Hf", 0.5241, 0.4185, 0.4007], ["N", 0.9646, 0.2309, 0.717], ["O", 0.211, 0.8139, 0.4884], ["N", 0.2785, 0.2111, 0.266], ["N", 0.2372, 0.7676, 0.2483], ["O", 0.6555, 0.8753, 0.4852], ["O", 0.6654, 0.5511, 0.6171], ["O", 0.5864, 0.6203, 0.5245], ["O", 0.2278, 0.078, 0.508], ["O", 0.6766, 0.3649, 0.2381], ["O", 0.785, 0.2976, 0.7693], ["O", 0.9778, 0.7615, 0.7778], ["Ta", 0.7415, 0.0795, 0.4604], ["O", 0.9883, 0.2809, 0.8247], ["N", 0.3915, 0.3112, 0.5785], ["Hf", 0.0682, 0.7565, 0.3821], ["N", 0.0808, 0.5813, 0.7254], ["N", 0.8255, 0.2888, 0.3291], ["H", 0.4644, 0.0666, 0.2752], ["H", 0.1879, 0.8235, 0.242], ["H", 0.23, 0.1537, 0.2331], ["H", 0.3243, 0.8032, 0.2253], ["H", 0.4784, 0.6786, 0.8427], ["H", 0.6779, 0.3092, 0.8774], ["H", 0.9391, 0.8232, 0.7805], ["H", 0.897, 0.1166, 0.9166]]}, "definitions": "The barrier for holes is the channel's valence edge less the insulator's, and that for electrons is the insulator's conduction edge less the channel's. By our own rule, the glass's valence edge passes over one filled level for every 20 anions, which in oxides usually puts it 0.2 to 0.7 eV under the highest, and with nitrogen can put it further. Its conduction edge passes over up to as many empty levels that are spread over fewer than ten atoms.", "run_times": ["r²SCAN and HSE06 on the channel in our DFT code, 2 runs (3 to 12 atoms): 8 to 30 s each on 16 vCPUs (AMD EPYC, Intel Xeon).", "melt, quench and vibrations of the glass with PET-MAD, 6 runs (106 atoms): 1,118 to 2,559 s each on 4 vCPUs (AMD EPYC, Intel Xeon).", "r²SCAN relaxation of the glass in our DFT code, 6 runs (106 atoms): 169 to 480 s each on 16 vCPUs (AMD EPYC).", "levels of the glass in our DFT code, once with HSE06 and twice with dielectric-dependent PBE0, 6 runs (106 atoms): 411 to 628 s each on 16 vCPUs (AMD EPYC).", "melt and quench of the film with PET-MAD, 16 runs (126 atoms): 1,849 to 2,715 s each on 4 vCPUs (AMD EPYC).", "relaxation of the sheet on the film with PET-MAD and D3, 16 runs (162 atoms): 341 to 681 s each on 4 vCPUs (AMD EPYC, Intel Xeon).", "r²SCAN+rVV10 relaxation of the stack in our DFT code, 16 runs (162 atoms): 91 to 191 s each on 16 vCPUs (AMD EPYC)."]}